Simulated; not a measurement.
{"material": "amorphous SiO₂/largely crystalline HfO₂ with an oxide layer of 75% Mo and 25% Tc", "family": "dipole layers between amorphous silica and largely crystalline hafnia", "design": {"dopant": "Tc", "codopant": "Mo", "share": 75}, "added_cations_1e14_per_cm2": {"Mo": 5.44, "Tc": 1.81}, "method": "Learned potentials made this structure. NEP89 quenched the two films, and PET-MAD relaxed them, and then, with every mass set to 25 u, melted the middle of the stack at 5000 K, held it at 3200 K for 4.5 ps, cooled it to 1400 K in 9 ps and then to 100 K, and relaxed it. r²SCAN at 500 eV (PAW, Γ point, dipole correction) then relaxed it for up to 12 steps, towards 0.12 eV/Å. Atoms tagged 0 stayed where the potentials put them, and those tagged 2 moved as one body. The undoped stacks' and crystalline oxides' values were calculated beforehand in the DFT code, with the same PAW files. A threshold shift is the vacuum step of a blank, which is the same stack with a layer of HfO₂, less this stack's. In trials with Tc alone, no chain of bonds joined the silica to the hafnia in 8 of 11 cells. The shift of such a cell is that of two separate faces with the oxide between them, and not of a bonded gate stack.", "check_against_measurements": "This method missed its check: for six elements, differences between mean shifts were 0.32 V off, where 0.25 was allowed and predicting no change gives 0.44. That supports a large change's direction, and not its size. The other quantities are unchecked. No measured shift was compared for Mo. No measured shift was compared for Tc.", "limits": "There is no silicon channel, gate metal or fixed charge, and the layer was put at the interface by hand. The potentials have no explicit long-range electrostatics. PET-MAD's energies favour large dipoles more than r²SCAN's do, so it probably exaggerates differences between layers. The slab's free faces can set its gap. The melt's height is fixed by an assumed volume for each oxide, which the added thickness mostly repeats.", "note": "This is one small glass. Its step scatters from glass to glass by 0.6 to 1.2 V, depending on the layer, so only the mean of many is a prediction. A state's shares are as the DFT code divides it among the atoms, and another division would give other shares.", "zero_of_the_shifts": "The blank only adds HfO₂ to HfO₂, which should shift nothing, yet its vacuum step lies 0.26 ± 0.05 V from that of the stack with no layer, for an unknown cause. So the zero of these shifts is unsure by about that much, and those from the blank were mostly more negative than the measured ones.", "r2SCAN": {"vacuum_step_hafnia_less_silica_eV": 0.453, "slab_gap_eV": 0.76, "highest_filled_state_shares": {"O": 0.95, "Si": 0.0, "Hf": 0.05, "Mo": 0.0, "Tc": 0.0}, "lowest_empty_state_shares": {"O": 0.38, "Si": 0.03, "Hf": 0.0, "Mo": 0.59, "Tc": 0.0}, "threshold_shift_V": -1.0, "largest_force_left_eV_per_angstrom": 0.109, "dopants": {"Mo": {"effective_coordination_number": 3.91, "oxygen_bond_angstrom": 1.783, "share_of_its_oxygens_on_Si": 0.24, "share_of_its_oxygens_on_Hf": 0.48}, "Tc": {"effective_coordination_number": 3.95, "oxygen_bond_angstrom": 1.711, "share_of_its_oxygens_on_Si": 0.0, "share_of_its_oxygens_on_Hf": 0.5}}, "Si_O_Si_bridges": 45, "oxygens_on_one_Si": 6, "O_O_bonds": 0}, "structure_from_the_learned_potentials": {"cell_angstrom": [10.5, 10.5, 31.0], "elements": "O O Si Si O O O O O Si O O O Si Si Si O O Si O Si O O Si O Si O Si O O O O O O O Si Si O Si O Si Si Si O O O Si Si O Si O O O O Si O O Si O O O O O O Si O O O O O Si O Hf O O O O Hf Hf Hf O O O O O Hf O Hf O Hf O O O O Hf Hf O O Hf O O O Hf Hf Hf O O O O Hf O O Hf O O Hf Hf O O O O O O O O Hf O Hf O O O O Hf O O O Hf Hf O Hf O O Hf O O O O Mo O Mo O Tc O O O Mo Mo Mo O O O O O O O O O O O O O Tc O O Mo O O", "tags": "010111000101001111101011001110110110000000100001010000011011101101010011221212221111212121112222121211121222112221121122122111121112122122211212111111111111111111111111111111111", "positions_angstrom": [[4.548, 9.423, 6.1], [9.851, 3.505, 9.21], [1.286, 8.733, 8.709], [0.654, 2.481, 9.58], [3.502, 1.751, 13.376], [3.852, 2.097, 10.858], [8.358, 1.677, 8.271], [8.595, 7.397, 7.564], [8.01, 4.345, 7.376], [4.474, 5.637, 9.928], [7.079, 8.586, 5.611], [0.414, 1.461, 10.79], [4.397, 6.359, 8.487], [4.321, 5.8, 6.991], [6.296, 10.338, 12.698], [3.291, 0.156, 13.228], [8.839, 8.62, 9.696], [7.79, 5.19, 11.871], [9.193, 4.74, 10.889], [0.946, 1.65, 8.253], [9.369, 7.269, 8.965], [2.76, 8.645, 8.022], [5.965, 1.557, 9.508], [3.838, 2.883, 12.303], [8.089, 6.135, 5.384], [7.242, 4.876, 6.031], [7.147, 9.971, 11.351], [4.595, 2.475, 9.47], [4.7, 10.117, 12.557], [6.336, 0.711, 5.129], [5.653, 6.364, 10.814], [2.968, 5.764, 10.589], [6.229, 2.314, 7.168], [6.767, 1.414, 12.868], [2.624, 3.961, 12.345], [0.662, 1.818, 6.642], [0.393, 9.435, 6.035], [3.767, 2.085, 8.102], [6.037, 2.273, 5.57], [2.039, 2.406, 6.066], [8.977, 3.139, 7.84], [6.831, 1.205, 8.168], [0.736, 10.428, 11.269], [0.237, 0.528, 5.736], [6.647, 10.227, 7.548], [4.456, 2.57, 5.43], [3.451, 2.866, 6.685], [8.486, 9.057, 11.202], [1.895, 8.942, 5.593], [1.865, 4.653, 11.088], [9.952, 2.892, 6.557], [6.951, 3.549, 5.059], [3.434, 4.455, 6.967], [9.718, 8.455, 5.441], [8.378, 7.651, 5.976], [4.899, 4.082, 9.609], [1.796, 3.575, 9.867], [3.227, 8.516, 6.448], [9.814, 9.797, 11.768], [0.257, 4.956, 11.399], [1.957, 10.442, 12.307], [3.613, 6.975, 6.12], [5.351, 3.614, 12.407], [6.158, 6.766, 13.365], [6.135, 9.835, 6.05], [8.943, 5.894, 9.746], [0.512, 7.299, 8.886], [8.006, 7.664, 11.875], [0.296, 9.447, 7.648], [5.799, 5.492, 6.425], [6.842, 6.54, 11.917], [1.338, 9.555, 10.06], [1.426, 0.129, 24.412], [5.261, 8.883, 23.932], [4.213, 6.899, 21.78], [0.058, 0.133, 25.884], [7.671, 5.743, 17.266], [9.263, 1.879, 25.512], [1.426, 7.129, 24.41], [9.263, 8.877, 25.514], [2.52, 4.151, 17.585], [5.108, 0.756, 15.28], [7.308, 5.528, 20.136], [1.392, 10.39, 18.442], [5.306, 7.132, 25.89], [3.612, 3.385, 19.25], [8.118, 0.129, 25.94], [5.997, 0.421, 20.362], [2.538, 1.879, 24.128], [8.356, 5.391, 21.942], [4.2, 3.755, 21.31], [1.97, 0.339, 22.188], [0.059, 7.132, 25.885], [8.118, 3.63, 25.939], [4.011, 8.878, 25.515], [6.675, 7.129, 24.416], [2.101, 2.21, 20.204], [0.011, 5.385, 23.927], [0.498, 3.63, 20.708], [7.786, 1.879, 24.128], [0.124, 9.144, 20.69], [6.213, 7.49, 18.642], [9.484, 7.208, 16.812], [1.426, 3.629, 24.411], [0.934, 0.362, 20.465], [8.117, 7.128, 25.941], [5.306, 0.131, 25.889], [7.787, 5.38, 24.127], [1.358, 7.358, 18.778], [3.427, 1.903, 21.906], [7.789, 8.878, 24.128], [5.307, 3.631, 25.891], [4.01, 5.378, 25.517], [9.519, 3.72, 22.121], [1.586, 6.901, 22.192], [4.011, 1.878, 25.517], [4.069, 8.82, 21.977], [6.678, 2.649, 16.507], [0.012, 8.883, 23.928], [5.26, 5.384, 23.933], [0.686, 2.784, 15.9], [0.058, 3.63, 25.883], [2.866, 3.63, 25.939], [9.233, 7.289, 21.855], [1.788, 3.587, 22.374], [8.299, 2.074, 21.971], [6.122, 10.212, 18.384], [6.675, 0.128, 24.417], [4.628, 0.32, 22.039], [7.081, 3.701, 22.37], [6.903, 6.976, 22.406], [2.866, 0.129, 25.939], [0.366, 7.174, 20.649], [0.011, 1.884, 23.926], [2.539, 8.879, 24.124], [7.391, 0.157, 22.343], [9.262, 5.379, 25.513], [6.674, 3.63, 24.416], [5.26, 1.884, 23.933], [3.092, 5.333, 21.933], [7.942, 9.541, 19.958], [2.865, 7.129, 25.938], [7.762, 8.685, 21.802], [2.538, 5.379, 24.126], [7.254, 1.884, 20.375], [0.106, 3.241, 18.642], [4.085, 2.135, 17.579], [1.068, 9.17, 14.752], [7.753, 3.637, 14.066], [7.253, 8.785, 18.36], [5.289, 4.491, 18.508], [5.082, 2.237, 16.123], [7.906, 3.445, 18.563], [0.844, 7.95, 13.592], [5.655, 7.407, 15.87], [7.186, 3.172, 12.585], [0.811, 3.908, 17.155], [6.881, 7.778, 14.807], [10.471, 5.472, 16.713], [2.194, 4.913, 20.163], [4.472, 1.679, 20.017], [8.417, 6.888, 14.98], [3.447, 8.688, 17.27], [4.485, 3.476, 15.131], [7.853, 8.7, 16.56], [9.014, 7.717, 18.613], [9.958, 5.379, 20.4], [5.817, 8.908, 21.063], [6.864, 9.448, 13.932], [10.032, 1.66, 20.851], [0.55, 8.41, 16.361], [7.015, 4.836, 18.57], [2.842, 9.866, 14.571], [10.428, 10.377, 14.444], [2.328, 8.852, 18.519], [8.631, 3.175, 11.345], [3.105, 9.128, 20.153]]}, "structure_after_r2SCAN": {"cell_angstrom": [10.5, 10.5, 31.0], "elements": "O O Si Si O O O O O Si O O O Si Si Si O O Si O Si O O Si O Si O Si O O O O O O O Si Si O Si O Si Si Si O O O Si Si O Si O O O O Si O O Si O O O O O O Si O O O O O Si O Hf O O O O Hf Hf Hf O O O O O Hf O Hf O Hf O O O O Hf Hf O O Hf O O O Hf Hf Hf O O O O Hf O O Hf O O Hf Hf O O O O O O O O Hf O Hf O O O O Hf O O O Hf Hf O Hf O O Hf O O O O Mo O Mo O Tc O O O Mo Mo Mo O O O O O O O O O O O O O Tc O O Mo O O", "tags": "010111000101001111101011001110110110000000100001010000011011101101010011221212221111212121112222121211121222112221121122122111121112122122211212111111111111111111111111111111111", "positions_angstrom": [[4.548, 9.423, 6.1], [9.858, 3.488, 9.18], [1.286, 8.733, 8.709], [0.641, 2.496, 9.576], [3.573, 1.772, 13.435], [3.862, 2.118, 10.874], [8.358, 1.677, 8.271], [8.595, 7.397, 7.564], [8.01, 4.345, 7.376], [4.506, 5.649, 9.946], [7.079, 8.586, 5.611], [0.424, 1.467, 10.782], [4.397, 6.359, 8.487], [4.321, 5.8, 6.991], [6.358, 10.318, 12.771], [3.34, 0.176, 13.246], [8.856, 8.644, 9.695], [7.797, 5.253, 11.98], [9.176, 4.846, 11.025], [0.946, 1.65, 8.253], [9.363, 7.276, 8.984], [2.76, 8.645, 8.022], [5.96, 1.561, 9.498], [3.858, 2.888, 12.33], [8.089, 6.135, 5.384], [7.242, 4.876, 6.031], [7.189, 9.992, 11.393], [4.596, 2.485, 9.478], [4.757, 10.166, 12.58], [6.336, 0.711, 5.129], [5.682, 6.361, 10.843], [2.996, 5.754, 10.606], [6.229, 2.314, 7.168], [6.835, 1.419, 12.914], [2.634, 3.954, 12.36], [0.662, 1.818, 6.642], [0.393, 9.435, 6.035], [3.767, 2.085, 8.102], [6.037, 2.273, 5.57], [2.039, 2.406, 6.066], [8.977, 3.139, 7.84], [6.831, 1.205, 8.168], [0.777, 10.445, 11.272], [0.237, 0.528, 5.736], [6.647, 10.227, 7.548], [4.456, 2.57, 5.43], [3.451, 2.866, 6.685], [8.518, 9.07, 11.217], [1.895, 8.942, 5.593], [1.873, 4.664, 11.112], [9.952, 2.892, 6.557], [6.951, 3.549, 5.059], [3.434, 4.455, 6.967], [9.718, 8.455, 5.441], [8.378, 7.651, 5.976], [4.917, 4.089, 9.596], [1.779, 3.59, 9.888], [3.227, 8.516, 6.448], [9.857, 9.807, 11.762], [0.273, 5.003, 11.447], [2.024, 10.52, 12.28], [3.613, 6.975, 6.12], [5.373, 3.612, 12.425], [6.168, 6.879, 13.426], [6.135, 9.835, 6.05], [8.946, 5.909, 9.792], [0.512, 7.299, 8.886], [8.048, 7.671, 11.86], [0.296, 9.447, 7.648], [5.799, 5.492, 6.425], [6.828, 6.607, 12.014], [1.364, 9.562, 10.055], [1.762, 0.077, 24.742], [5.597, 8.831, 24.263], [4.539, 6.903, 22.158], [0.394, 0.08, 26.215], [7.893, 5.663, 17.515], [9.6, 1.826, 25.843], [1.762, 7.077, 24.741], [9.6, 8.825, 25.845], [2.856, 4.299, 17.96], [5.215, 0.8, 15.473], [7.727, 5.461, 20.375], [1.722, 10.338, 18.753], [5.642, 7.08, 26.221], [3.922, 3.361, 19.593], [8.454, 0.076, 26.271], [6.34, 0.384, 20.633], [2.874, 1.827, 24.459], [8.72, 5.342, 22.269], [4.55, 3.71, 21.642], [2.363, 0.26, 22.502], [0.395, 7.08, 26.216], [8.454, 3.577, 26.27], [4.347, 8.825, 25.846], [7.011, 7.077, 24.747], [2.458, 2.16, 20.537], [0.347, 5.332, 24.258], [0.858, 3.574, 21.065], [8.122, 1.827, 24.459], [0.555, 9.062, 20.956], [6.488, 7.531, 18.908], [9.532, 7.014, 16.744], [1.762, 3.577, 24.742], [1.298, 0.313, 20.783], [8.454, 7.076, 26.272], [5.643, 0.079, 26.22], [8.123, 5.328, 24.458], [1.728, 7.358, 19.067], [3.798, 1.854, 22.24], [8.125, 8.826, 24.459], [5.643, 3.579, 26.221], [4.346, 5.326, 25.847], [9.877, 3.664, 22.458], [1.931, 6.838, 22.545], [4.347, 1.826, 25.848], [4.407, 8.824, 22.332], [6.822, 2.685, 16.718], [0.348, 8.831, 24.259], [5.596, 5.332, 24.264], [1.173, 2.821, 16.241], [0.394, 3.578, 26.214], [3.202, 3.578, 26.27], [9.575, 7.256, 22.042], [2.152, 3.537, 22.712], [8.646, 2.019, 22.305], [6.502, 10.263, 18.609], [7.012, 0.076, 24.748], [5.029, 0.311, 22.355], [7.439, 3.662, 22.685], [7.273, 6.904, 22.729], [3.202, 0.076, 26.27], [0.789, 7.084, 20.968], [0.347, 1.832, 24.257], [2.876, 8.827, 24.455], [7.786, 0.097, 22.658], [9.598, 5.327, 25.844], [7.011, 3.577, 24.747], [5.596, 1.832, 24.263], [3.481, 5.298, 22.316], [8.254, 9.387, 20.207], [3.201, 7.076, 26.269], [8.077, 8.624, 22.107], [2.874, 5.327, 24.457], [7.619, 1.82, 20.688], [0.508, 3.219, 18.968], [4.267, 2.153, 17.827], [1.126, 9.067, 14.654], [7.728, 3.652, 14.132], [7.556, 8.783, 18.574], [5.67, 4.349, 18.878], [5.223, 2.262, 16.344], [8.31, 3.332, 18.796], [0.95, 7.98, 13.356], [5.646, 7.228, 15.926], [7.198, 3.178, 12.644], [1.179, 3.951, 17.499], [6.931, 7.804, 15.043], [10.692, 5.428, 16.991], [2.554, 4.9, 20.541], [4.826, 1.648, 20.304], [8.383, 6.716, 15.004], [3.709, 8.719, 17.492], [4.609, 3.49, 15.349], [7.808, 8.635, 16.559], [9.269, 7.846, 18.479], [10.328, 5.314, 20.722], [6.153, 8.881, 21.405], [6.898, 9.435, 13.997], [10.392, 1.591, 21.205], [0.582, 8.167, 16.147], [7.387, 4.699, 18.858], [2.89, 9.835, 14.551], [10.492, 10.297, 14.422], [2.709, 8.841, 18.845], [8.638, 3.261, 11.386], [3.543, 9.128, 20.448]]}, "run_times": ["melt and quench of 2 cells with the learned potential PET-MAD, 64 runs (177 atoms): 2,484 to 8,202 s each on 4 vCPUs (AMD EPYC, Intel Xeon).", "r²SCAN relaxation, 128 runs (177 atoms): 149 to 1,150 s each on 16 vCPUs (AMD EPYC, Intel Xeon).", "HSE06 single point, 4 runs (177 atoms): 838 to 1,922 s each on 16 vCPUs (AMD EPYC, Intel Xeon)."]}